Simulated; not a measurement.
{"series": "Crystals of M(C11H18)(cod) (C11H18 is C=C(CC(C)=C([CH2-])C)[C-](C)C; cod is C1CC=CCCC=C1)", "what_changes": "the metal M, or the crystal's form", "about": "These values are gathered from the members' own records, and the series may have further members that aren't given here. A pair of members is compared in the methods that have both. The methods disagree on it if two put it in opposite orders, each by more than any stated margin, and it's otherwise too close to tell if one is within that margin. Signs are counted likewise. A percentage is null where the mean size is within the margin. Agreement between methods doesn't show that they're right.", "quantities": [{"quantity": "the static energy of sublimation, in kJ/mol", "methods_and_checks": ["Plane-wave PAW DFT in VASP 6.6.1, at 520 eV, without spin–orbit coupling. rev-vdW-DF2 relaxed the crystal, with its cell and in its starting symmetry unless a mode at Γ proved clearly unstable, and the free molecule. r²SCAN-D4, r²SCAN+rVV10 and, in all but the dearest crystals, PBE0-D4 are single points on those structures. The compound is taken to stay this crystal and to evaporate whole: melting, other crystal forms, the loss of a ligand and decomposition weren't calculated, so a value doesn't show that it can be sublimed. In a check against measurements, rev-vdW-DF2 met our marks for enthalpies and temperatures, but missed our mark for changes between like compounds. They're mostly halides, carbonyls, cyclopentadienyls and β-diketonates, with no amide or alkoxide. Some vibrations, single points and gases' shapes were redone after its first scores. On 69 measured crystals the enthalpy's mean error was 13% in rev-vdW-DF2, 13% in r²SCAN-D4, 19% in r²SCAN+rVV10 and 11% in PBE0-D4, with biases of +8%, +3%, +17% and +3%. Part of that is the measurements', as two of one compound differ by 13% on average, in the 39 that have several. In rev-vdW-DF2 the change between 92 like pairs was off by 14 kJ/mol (81% of its mean size), with the right sign in 40 of the 53 changes of 10 kJ/mol or more. On 29, the kelvins at which a measured pressure is reached were off by 8%, 12%, 8% and 12%, in that order of methods, and the pressures by a mean 1.0, 1.6, 1.0 and 1.7 powers of ten. For the 16 metal-organics, hypothetical packings included, log10 of the calculated pressure over the measured one averaged +1.2, +1.9, +0.1 and +2.4, and 9 M(acac)3's entropies of sublimation were 12 to 20% too high, which r²SCAN+rVV10's high enthalpies offset. Hypothetical packings were off by 24% in 25 enthalpies and 15% in 6 temperatures, in rev-vdW-DF2. The worst temperature, ZrBr4's, was off by -44%."], "members": [{"member": "Ru(C11H18)(cod) in P2_1/c, COD 4078693", "rev-vdW-DF2": 125.9, "r²SCAN-D4": 111.0, "r²SCAN+rVV10": 131.9, "PBE0-D4": 101.8}, {"member": "Os(C11H18)(cod) in P2_1/c, hypothetical, packed as its analogue in COD 4078693", "rev-vdW-DF2": 126.7, "r²SCAN-D4": 112.4, "r²SCAN+rVV10": 132.8, "PBE0-D4": 104.5}], "agreement": {"margin": 2.0, "all methods": {"on_each_member's_sign": {"agree": 2, "disagree": 0}, "on_each_pair's_order": {"agree": 0, "disagree": 0, "too_close_to_tell": 1}}, "r²SCAN-D4 against rev-vdW-DF2": {"on_each_member's_sign": {"agree": 2, "disagree": 0}, "on_each_pair's_order": {"agree": 0, "disagree": 0, "too_close_to_tell": 1}, "mean_difference": -14.6, "mean_absolute_difference_as_percent_of_the_mean_size": 11.6, "mean_absolute_difference_in_changes_between_members_as_percent_of_their_mean_size": null}, "r²SCAN+rVV10 against rev-vdW-DF2": {"on_each_member's_sign": {"agree": 2, "disagree": 0}, "on_each_pair's_order": {"agree": 0, "disagree": 0, "too_close_to_tell": 1}, "mean_difference": 6.05, "mean_absolute_difference_as_percent_of_the_mean_size": 4.8, "mean_absolute_difference_in_changes_between_members_as_percent_of_their_mean_size": null}, "PBE0-D4 against rev-vdW-DF2": {"on_each_member's_sign": {"agree": 2, "disagree": 0}, "on_each_pair's_order": {"agree": 0, "disagree": 0, "too_close_to_tell": 1}, "mean_difference": -23.2, "mean_absolute_difference_as_percent_of_the_mean_size": 18.3, "mean_absolute_difference_in_changes_between_members_as_percent_of_their_mean_size": null}}}]}